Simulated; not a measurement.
{"formula": "KSeCN", "space_group": "P2_1/c", "property": "electric field gradients and quadrupole couplings", "method": {"name": "r²SCAN+rVV10", "program": "dft", "known_error": "In our tests on 74 crystals, 83 quadrupole couplings of various elements lay typically 10% from the measured ones, and within 25% four times in five, though small ones can be far off."}, "notes": ["The gradients are for atoms at rest. Vzz is the tensor's principal value of largest size. A coupling is the size of eQVzz/h, for the isotope's tabulated quadrupole moment Q (Stone, IAEA, INDC(NDS)-0833, 2021).", "The remaining notes are on the crystal's structure and ground state.", "The gap in r²SCAN+rVV10 is typically 20 to 30% too narrow, by our tests."], "structure": {"cell": {"a": 4.46, "b": 7.535, "c": 11.351, "beta": 102.85}, "sites": [["K", "4e", 0.1232, 0.2003, 0.4039], ["C", "4e", 0.3447, 0.7153, 0.3807], ["N", "4e", 0.2536, 0.6673, 0.9312], ["Se", "4e", 0.4863, 0.5393, 0.3024]], "relaxed_in": "r²SCAN+rVV10", "starting_structure": "a calculated one from the Materials Project"}, "values": {"sites": {"K": {"Vzz_1e21_V_per_m2": -1.1, "asymmetry": 0.66, "isotope": "39K", "quadrupole_coupling_size_MHz": 1.6, "highest_NQR_line_MHz": 0.855}, "C": {"Vzz_1e21_V_per_m2": -3.46, "asymmetry": 0.05}, "N": {"Vzz_1e21_V_per_m2": -5.41, "asymmetry": 0.09, "Vzz_axis": "towards a neighbouring C", "isotope": "14N", "quadrupole_coupling_size_MHz": 2.68, "highest_NQR_line_MHz": 2.06}, "Se": {"Vzz_1e21_V_per_m2": 57.5, "asymmetry": 0.05}}}, "ground_state": {"method": "r²SCAN+rVV10", "program": "dft", "energy_above_hull_meV_per_atom": 153, "magnetic_order": "none"}, "notes_on_the_results": {"notes": ["Among the atoms of N, Vzz lies along 2 different directions.", "By Löwdin's projections, N's p orbital along the axis of Vzz holds 1.47 electrons, and the two across it 1.22 each on average. These counts move charge from anions to cations, so they compare only between sites with like neighbours, and to about 0.03 electron. In our tests such counts followed large changes of a gradient, but not always those of about 10%."]}, "run_times": {"this_property": ["r²SCAN+rVV10 single point with electric field gradients (16 atoms, 120 k-points): 9 s on 16 vCPUs (AMD EPYC).", "r²SCAN+rVV10 single point (16 atoms, 120 k-points): 15 s on 16 vCPUs (AMD EPYC).", "Together these used 6.4 vCPU-minutes."]}}